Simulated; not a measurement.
{"formula": "Nb2PdPt6", "space_group": "C2/m", "property": "relaxed structure and formation energy", "method": {"name": "r²SCAN", "program": "our DFT code", "known_error": "On alloys and other crystals with few anions or none in our tests, it missed measured formation enthalpies by 0.05 eV per atom and volumes by 1.5% on average. Its competing phases and elements may have used any of our builds. Put on one zero, their energies agreed within 0.13 meV per atom in nine of ten, but about one magnetic run in fifty ended in another state."}, "notes": ["A learned potential took the relaxation's first steps, and DFT finished it. No distortion of lower symmetry was looked for, except any that an order of spins or orbitals brings, so the crystal may be unstable against one.", "The values with spin–orbit coupling rest on a further run, with no atom moved. All the others leave it out. In our tests on six compounds, our DFT code and VASP differed by 0.01 eV per atom on average in the coupling's effect on the formation energy.", "The hull is built from a list of measured and predicted phases of these elements, in the same method. Most of those were relaxed by a learned potential and then loosely by DFT, which in a few left the potential's cell as it was.", "In our tests the cohesive energies of 22 transition metals missed by 0.4 eV per atom on average, and a compound carries its elements' errors in proportion.", "The states at the Fermi level are averaged over about 0.1 eV.", "A label such as Pt1 counts that element's sites, in the structure's order.", "The formation energy is relative to bcc Nb, fcc Pd (ferromagnetic in r²SCAN, unlike the real metal; the moments lower that metal by about 10 meV per Pd atom) and fcc Pt.", "Our list of phases has no other structure of this formula, so none was compared."], "structure": {"cell": {"a": 12.003, "b": 3.904, "c": 6.325, "beta": 108.53}, "sites": [["Nb", "4i", 0.4396, 0, 0.6734], ["Pd", "2a", 0, 0, 0], ["Pt", "4i", 0.1023, 0, 0.6638], ["Pt", "4i", 0.22, 0, 0.3366], ["Pt", "4i", 0.3354, 0, 0.9953]], "relaxed_in": "r²SCAN", "before_relaxation": {"source": "a calculated one from the Alexandria database", "space_group": "C2/m", "cell": {"a": 12.09, "b": 3.94, "c": 6.363, "beta": 108.52}, "sites": [["Nb", "4i", 0.4397, 0, 0.6726], ["Pd", "2a", 0, 0, 0], ["Pt", "4i", 0.1027, 0, 0.6633], ["Pt", "4i", 0.22, 0, 0.3363], ["Pt", "4i", 0.3352, 0, 0.9957]]}}, "values": {"formation_energy_eV_per_atom": -0.582, "energy_above_hull_meV_per_atom": 68, "cohesive_energy_eV_per_atom": 6.25, "band_gap_eV": 0.0, "states_at_fermi_level_per_eV_per_atom": 0.51, "unenhanced_sommerfeld_coefficient_mJ_per_K2_per_mol_of_atoms": 1.21, "density_g_per_cm3": 17.28, "volume_Å3_per_atom": 15.61, "magnetic_order": "none", "formation_energy_with_spin_orbit_eV_per_atom": -0.564, "band_gap_with_spin_orbit_eV": 0.0, "states_at_fermi_level_with_spin_orbit_per_eV_per_atom": 0.53, "dimensions_of_bonding": 3, "is_polar": false, "nearest_neighbours_Å": {"Pt–Pt": 2.66, "Nb–Pt": 2.71, "Nb–Pd": 2.77}, "neighbours": {"Nb": "9 Pt at 2.71 to 2.84 Å, 2 Pd at 2.77 Å and 1 Nb at 2.99 Å [cuboctahedron]", "Pd": "4 Nb at 2.77 Å and 8 Pt (6 at 2.77 and 2 at 2.82 Å) [cuboctahedron]", "Pt1": "7 Pt at 2.66 to 2.91 Å, 1 Pd at 2.77 Å and 4 Nb (2 at 2.78 and 2 at 2.82 Å) [cuboctahedron]", "Pt2": "3 Nb (2 at 2.72 and 1 at 2.81 Å), 8 Pt at 2.77 to 2.91 Å and 1 Pd at 2.82 Å [cuboctahedron]", "Pt3": "2 Nb at 2.71 and 2.84 Å, 2 Pd at 2.77 Å and 8 Pt at 2.79 to 2.91 Å [cuboctahedron]"}, "shortest_distances_of_other_pairs_Å": {"Pd–Pd": 3.9}, "lowest_mixture_of_other_formulas": [{"formula": "NbPt3", "space_group": "Pmmn", "share_of_atoms": 0.711, "formation_energy_eV_per_atom": -0.724, "structure_is_from": "the Materials Project"}, {"formula": "NbPd4Pt4", "space_group": "I4/mmm", "share_of_atoms": 0.2, "formation_energy_eV_per_atom": -0.375, "structure_is_from": "Alexandria"}, {"formula": "NbPdPt2", "space_group": "Pmmn", "share_of_atoms": 0.089, "formation_energy_eV_per_atom": -0.683, "structure_is_by_analogy": true}], "energy_above_that_mixture_meV_per_atom": 68}, "notes_on_the_results": {"notes": ["No lower state came from starting with parallel or opposed spins."]}, "run_times": {"relaxation_and_ground_state": ["The learned potential PET-MAD, first guess at the structure, which DFT may not use (9 atoms): 14 s on 4 vCPUs (AMD EPYC).", "Our DFT code, r²SCAN single point, 8 runs (9 atoms): from 14 s (240 k-points, light settings) to 40 s (225 k-points, spin-polarised, light settings) on 4 vCPUs, summing to 3.1 min.", "Our DFT code, r²SCAN single point, 5 runs: from 11 s (9 atoms, 640 k-points) to 33 s (18 atoms, 144 k-points, spin-polarised, light settings) on 16 vCPUs (AMD EPYC), summing to 1.8 min.", "Our DFT code, r²SCAN relaxation (9 atoms, 270 k-points, 5 steps): 11 s on 16 vCPUs (AMD EPYC).", "Our DFT code, r²SCAN single point with band energies (9 atoms, 360 k-points, bands at 463 k-points): 29 s on 16 vCPUs (Intel Xeon).", "Our DFT code, r²SCAN single point with density of states (9 atoms, 128 k-points, 1,024-point k-mesh for the density of states): 13 s on 16 vCPUs (AMD EPYC).", "Our DFT code, r²SCAN+SOC single point with density of states (9 atoms, 128 k-points, 1,024-point k-mesh for the density of states): 40 s on 16 vCPUs (AMD EPYC).", "Together these used 67 vCPU-minutes."]}}